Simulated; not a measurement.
{"formula": "NiPt", "space_group": "P4/nmm", "property": "electric field gradients and quadrupole couplings", "method": {"name": "r²SCAN", "program": "our DFT code", "known_error": "These runs use our DFT code's usual PAW data, as the ground state did."}, "notes": ["The gradients are for atoms at rest. Vzz is the tensor's principal value of largest size. A coupling is the size of eQVzz/h, for the isotope's tabulated quadrupole moment Q (Stone, IAEA, INDC(NDS)-0833, 2021).", "Spin–orbit coupling is left out, which can move the gradients at and beside Pt. In our tests it moved some heavy elements' by next to nothing, and Bi's in Bi₂Se₃ by over half.", "We haven't compared a gradient at Pt with measurement, so the known error doesn't cover it.", "The gradients are those of the magnetic state, whose order, uneven filling of the orbitals or slight distortion can give a site a gradient or an asymmetry that the structure's symmetry forbids. Where it makes a site's atoms differ, the largest is given. An NQR line leaves out the hyperfine field of that order, which would split it.", "The remaining notes are on the crystal's structure and ground state.", "r²SCAN can give a metal moments that are too large, or that the real one lacks, and can choose the wrong order."], "caution": "Some of these results are doubtful; see the notes after them.", "values": {"sites": {"Ni": {"Vzz_1e21_V_per_m2": 1.26, "asymmetry": 0.0, "isotope": "61Ni", "quadrupole_coupling_size_MHz": 4.92, "highest_NQR_line_MHz": 2.46}, "Pt": {"Vzz_1e21_V_per_m2": 2.38, "asymmetry": 0.0, "Vzz_axis": "along c"}}}, "structure": {"origin_choice": 2, "cell": {"a": 2.715, "c": 7.082}, "sites": [["Ni", "2c", 0.25, 0.25, 0.1043], ["Pt", "2c", 0.25, 0.25, 0.6476]], "relaxed_in": "r²SCAN", "starting_structure": "a calculated one from the Alexandria database"}, "ground_state": {"method": "r²SCAN", "program": "our DFT code", "energy_above_hull_meV_per_atom": 70, "magnetic_order": "ferromagnetic"}, "notes_on_the_results": {"notes": ["By Löwdin's projections in our DFT code, Pt's d orbitals hold 9.02 electrons, and dxy + dx²−y² − (dxz + dyz)/2 − dz² is −0.07, with z along the axis of Vzz. These counts move charge from anions to cations, so they compare only between sites with like neighbours, and to about 0.03 electron. A positive imbalance makes Vzz more positive, but uneven p orbitals, which aren't counted, often outweigh it.", "The gradient at Pt is what is left of large parts that cancel.", "The gradient at Ni is less sure than the known error says. In our repeats of gradients over 0.3 × 10²¹ V/m² that passed our other checks, our DFT code's and VASP's sizes differed by over a quarter at 17 of 48 sites of Ni, against 4% of the sites of most other elements.", "At Ni, a coarser mesh of k-points may change the gradient by up to a quarter, or by 0.04 × 10²¹ V/m² where it is small.", "The remaining notes are on the crystal's structure and ground state.", "The crystal lies 70 meV per atom above another structure of this formula, one from the Materials Project in space group P4/mmm."]}, "run_times": {"this_property": ["Our DFT code, r²SCAN single point with electric field gradients (4 atoms, 18,502 k-points, spin-polarised): 2.0 min on 16 vCPUs (Intel Xeon).", "Our DFT code, r²SCAN single point with electric field gradients on a coarser k-mesh as a check (4 atoms, 7,056 k-points, spin-polarised): 2.1 min on 4 vCPUs (Intel Xeon).", "Our DFT code, r²SCAN single point (4 atoms, 4,056 k-points, spin-polarised): 74 s on 4 vCPUs (AMD EPYC).", "Together these used 45 vCPU-minutes."]}}